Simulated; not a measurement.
{"formula": "MnRhZn2", "space_group": "I4/mmm", "property": "plasma frequency and Fermi velocity", "method": {"name": "r²SCAN", "program": "The DFT code and BoltzTraP2 26.3.1", "known_error": "In our tests on 28 metals, its plasma frequencies missed the measured ones by 13% in the median and were mostly too high, most of all in the magnets Fe and FeSn, at 1.7 and 2.6 times the measured."}, "notes": ["BoltzTraP2 interpolated the bands from 301 irreducible k-points. The sums over the Fermi surface are at 300 K, without spin–orbit coupling. The plasma frequency is Drude's, unscreened. All electrons are taken to have one mean free path λ, which isn't calculated. Correlations that make electrons heavier are left out.", "These are the figures of the magnetic order that is given, and can change much with that order.", "The remaining notes are on the crystal's structure and ground state.", "r²SCAN can give a metal moments that are too large, or that the real one lacks, and can choose the wrong order."], "values": {"plasma_frequency_eV": 6.25, "rms_fermi_velocity_1e5_m_per_s": 8.23, "resistivity_times_mean_free_path_1e-16_ohm_m2": 10.7, "lowest_plasma_frequency_eV": 5.8, "highest_plasma_frequency_eV": 7.07, "resistivity_times_mean_free_path_along_best_axis_1e-16_ohm_m2": 9.13, "resistivity_times_mean_free_path_along_worst_axis_1e-16_ohm_m2": 11.7, "spin_polarisation_of_current_percent": 27}, "structure": {"cell": {"a": 3.809, "c": 7.57}, "sites": [["Mn", "2a", 0, 0, 0], ["Rh", "2b", 0, 0, 0.5], ["Zn", "4d", 0, 0.5, 0.25]], "relaxed_in": "r²SCAN", "starting_structure": "a calculated one from the Alexandria database"}, "ground_state": {"method": "r²SCAN", "program": "dft", "energy_above_hull_meV_per_atom": 0, "magnetic_order": "ferromagnetic"}, "notes_on_the_results": {"notes": ["The plasma frequency is 5.80 eV in the ab plane and 7.07 along c, with a root mean square of 6.25.", "The resistivity times λ is 11.7 × 10⁻¹⁶ Ω m² in the ab plane and 9.13 along c, with a harmonic mean of 10.7.", "The mean plasma frequency is 4.97 eV for the majority spin and 3.78 eV for the minority spin, which add in squares. In these sums the two spins have 0.13 and 0.17 states per eV and atom, with root-mean-square velocities of 10.0 and 6.58 × 10⁵ m/s. With one relaxation time, the current's spin polarisation is 27%, in favour of the majority spin."]}, "run_times": {"this_property": ["r²SCAN single point with band energies, 3 runs (4 atoms, 3,888 k-points, spin-polarised): from 5 s (bands at 163 k-points) to 12 s (bands at 320 k-points) on 16 vCPUs (AMD EPYC), summing to 26 s.", "BoltzTraP2, band interpolation and Boltzmann transport, 2 runs (4 atoms, 7 bands): 15 s (163 irreducible k-points) and 16 s (301 irreducible k-points) on 4 vCPUs (Intel Xeon).", "Together these used 9.0 vCPU-minutes."]}}